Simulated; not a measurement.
{"formula": "AuF2", "space_group": "Immm", "property": "relaxed structure and formation energy", "method": {"name": "r²SCAN+rVV10", "program": "our DFT code", "known_error": "On crystals of molecules or chains in our tests, it missed measured formation enthalpies by 0.07 eV per atom and volumes by 3% on average; but in 131 F-rich crystals, r²SCAN+rVV10, mostly without a U, made every volume smaller than the measured one, by 6% on average. Its competing phases and elements may have used any of our builds. Put on one zero, their energies agreed within 0.13 meV per atom in nine of ten, but about one magnetic run in fifty ended in another state."}, "notes": ["The values with spin–orbit coupling rest on a further run, with no atom moved and the spins started along c. All the others leave it out.", "The hull is built from a list of measured and predicted phases of these elements, in the same method. Most of those were relaxed by a learned potential and then loosely by DFT, which in a few left the potential's cell as it was.", "In our tests the cohesive energies of 22 transition metals missed by 0.4 eV per atom on average, and a compound carries its elements' errors in proportion.", "The formation energy is relative to fcc Au and F₂ molecules.", "Its gap is called direct or indirect in the zone of the magnetic cell, which is twice as large as the crystal's primitive cell and folds its bands.", "Without a U, the gap in r²SCAN+rVV10 of a compound with moments on an open d shell can be several times too narrow.", "With spin–orbit coupling a gap in r²SCAN+rVV10 is usually too narrow, so it needn't be nearer the real one than the gap without.", "r²SCAN+rVV10 can choose the wrong magnetic order, or give one to a crystal that really has none."], "caution": "Some of these results are doubtful; see the notes after them.", "values": {"formation_energy_eV_per_atom": -0.923, "energy_above_hull_meV_per_atom": 119, "cohesive_energy_eV_per_atom": 2.79, "band_gap_eV": 1.06, "gap_is_direct": false, "least_direct_gap_eV": 1.19, "density_g_per_cm3": 8.42, "volume_Å3_per_atom": 15.45, "magnetic_order": "antiferromagnetic", "kind_of_order_is_decided_in_this_method": true, "net_moment_μB_per_formula_unit": 0.0, "formation_energy_with_spin_orbit_eV_per_atom": -0.925, "band_gap_with_spin_orbit_eV": 0.93, "dimensions_of_bonding": 1, "is_polar": false, "nearest_neighbours_Å": {"Au–F": 2.12}, "neighbours": {"Au": "4 F at 2.12 Å [AuF₄ square, angles 73 to 107°]", "F": "2 Au at 2.12 Å (107° apart)"}, "shortest_distances_of_other_pairs_Å": {"Au–Au": 3.41}, "lowest_mixture_of_other_formulas": [{"formula": "Au3F8", "space_group": "P2_1/c", "share_of_atoms": 0.917, "formation_energy_eV_per_atom": -1.137, "structure_is_from": "the Materials Project"}, {"formula": "Au", "share_of_atoms": 0.083}], "energy_above_that_mixture_meV_per_atom": 119}, "structure": {"cell": {"a": 3.409, "b": 4.832, "c": 5.628}, "sites": [["Au", "2a", 0, 0, 0], ["F", "4j", 0.5, 0, 0.2225]], "relaxed_in": "r²SCAN+rVV10", "before_relaxation": {"source": "a calculated one from the Open Quantum Materials Database", "space_group": "C2/m", "cell": {"a": 6.865, "b": 3.455, "c": 5.016, "beta": 131.42}, "sites": [["Au", "2a", 0, 0, 0], ["F", "4i", 0.2631, 0, 0.7485]]}}, "repeats": [{"of": "relaxation and ground state", "report": ["VASP relaxed AuF₂ again in r²SCAN+rVV10, from our DFT code's structure but with its own starting spins, with VASP's own PAW files and energies of the elements. Our DFT code's values are in brackets.", "It has space group Immm, with a = 3.408 Å (3.409 Å), b = 4.841 Å (4.832 Å), c = 5.619 Å (5.628 Å), and no atom shifted by more than 0.008 Å within the cell.", "Formation energy: −0.933 eV per atom (−0.923).", "Volume: 15.45 Å³ per atom (15.45).", "Gap: 1.11 eV (1.06).", "Net moment: 0.00 μB per formula unit (0.00).", "Largest site moment: 0.49 μB (0.48).", "Magnetism: antiferromagnetic, with no net moment. Spins are opposed in all of the Au–Au pairs at 3.41 Å and in half at 4.08 Å. The spins form (111) layers 1.2 Å apart, two up and two down. The moments within atomic spheres, whose radii are about 0.4 of each atom's shortest bond and so grow with it, are Au ±0.49 μB.", "This is the lowest state found from 11 collinear starts. On the structure relaxed from parallel spins, rougher runs with fewer k-points give the states these energies in meV per Au, by the share of Au–Au pairs that are opposed: this order (all at 3.30 Å, all at 4.84 Å and all at 5.71 Å), −44; all at 3.30 Å, none at 4.84 Å and all at 5.71 Å, −41; all at 3.30 Å, half at 4.84 Å and half at 5.71 Å, −36; all at 3.30 Å, all at 4.84 Å and none at 5.71 Å, −35; parallel (0.6 μB on Au), 0. With each relaxed and with the full k-points, this state lies 82 meV per Au below parallel spins. The list leaves out further states, from −35 up."], "run_times": {"this_calculation": ["The learned potential PET-OMat, finite-difference Hessian to precondition DFT's relaxation, 9 runs: from 7 s (3 atoms) to 11 s (6 atoms) on 4 vCPUs, summing to 84 s."]}}], "notes_on_the_results": {"notes": ["DFT reaches this structure both by itself and after a learned potential has taken the relaxation's first steps. No distortion of lower symmetry was looked for, except any that an order of spins or orbitals brings, so the crystal may be unstable against one.", "The crystal's relaxation began in space group C2/m with 3 atoms in the primitive cell, and ended within 0.03 Å of the higher symmetry of space group Immm.", "Through its 4 F, Au shares edges with 2 Au.", "The strongest bonds, judged by their lengths, form chains, and the shortest contact between those is Au–F at 2.88 Å.", "Another structure of this formula, one built by analogy with a form of AgF₂, in space group Cmce, lies 48 meV per atom below the crystal. That structure has a formation energy of −0.971 eV per atom and 14.8 Å³ per atom, and is listed with 6 atoms in its primitive cell. On its own mesh of k-points, that structure's gap is 0.8 eV in r²SCAN+rVV10 (a full calculation may find another magnetic order, and a gap that differs by about 1 eV).", "In its magnetic order, a distortion strains the crystal by up to 0.3%, which is averaged out in the structure that is given."]}, "run_times": {"relaxation_and_ground_state": ["The learned potential PET-MAD, first guess at the structure, which DFT may not use (3 atoms): 14 s on 4 vCPUs (AMD EPYC).", "Our DFT code, r²SCAN+rVV10 single point, 18 runs: from 5 s (3 atoms, 360 k-points, light settings) to 15 s (12 atoms, 96 k-points, spin-polarised, light settings) on 4 vCPUs (AMD EPYC), summing to 2.7 min.", "Our DFT code, r²SCAN+rVV10 single point, 2 runs (spin-polarised, light settings): 9 s (12 atoms, 96 k-points) and 9 s (6 atoms, 210 k-points) on 16 vCPUs (AMD EPYC).", "Our DFT code, r²SCAN+rVV10 relaxation, 8 runs: from 8 s (3 atoms, 864 k-points, spin-polarised, 2 steps) to 20 s (3 atoms, 4,608 k-points, 8 steps) on 16 vCPUs (AMD EPYC), summing to 1.9 min.", "Our DFT code, r²SCAN+rVV10 relaxation, 4 runs (3 atoms): from 9 s (320 k-points, 6 steps) to 18 s (768 k-points, 10 steps) on 4 vCPUs (AMD EPYC), summing to 60 s.", "Our DFT code, r²SCAN+rVV10 single point with band energies, 2 runs (6 atoms, 486 k-points, spin-polarised): 10 s (bands at 29 k-points) and 18 s (bands at 305 k-points) on 16 vCPUs (AMD EPYC).", "Our DFT code, r²SCAN+rVV10 single point with band energies (6 atoms, 75 k-points, bands at 15 k-points, spin-polarised): 11 s on 4 vCPUs (AMD EPYC).", "Our DFT code, r²SCAN+rVV10+SOC single point with band energies, 2 runs (6 atoms, 75 k-points): 24 s (bands at 15 k-points) and 79 s (with a search for the band edges over many further k-points) on 16 vCPUs (AMD EPYC).", "Together these used 86 vCPU-minutes."]}}